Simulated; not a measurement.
{"series": "Rh(cyclo[CH2CHCHCHCHCH])(MeCp)* (MeCp is methylcyclopentadienyl, C6H7), on the clean faces of conductors", "what_changes": "the face", "about": "These values are gathered from the members' own records, and the series may have further members that aren't given here. A pair of members is compared in the methods that have both. The methods disagree on it if two put it in opposite orders, each by more than any stated margin, and it's otherwise too close to tell if one is within that margin. Signs are counted likewise. A percentage is null where the mean size is within the margin. Agreement between methods doesn't show that they're right.", "quantities": [{"quantity": "the energy of Rh(solid) + 12 CH4(g) → Rh(cyclo[CH2CHCHCHCHCH])(MeCp)* + 17 H2(g), in eV", "methods_and_checks": ["Plane-wave PAW DFT. rev-vdW-DF2 made the structures and vibrations, from starts that learned potentials proposed, and r²SCAN+rVV10, optB88-vdW and RPBE are single points on those structures. optB88-vdW is close kin to rev-vdW-DF2, so their agreement shows little, and RPBE has no dispersion, so it binds large fragments too weakly. A star marks what is adsorbed. Each fragment is alone in its cell on a clean face, where a film that grows is crowded and rough. Energies are electronic, with no zero-point energy unless they say so. Against 9 binding energies of H, O and small molecules on Ru, Rh and Ir, derived from measurements, the mean absolute error was 0.33 eV (29% of the mean size) in rev-vdW-DF2, 0.49 (43%) in r²SCAN+rVV10, 0.33 (29%) in optB88-vdW and 0.29 (25%) in RPBE. In rev-vdW-DF2, all of them were too strong. RPBE's error is mostly that of NH₃ and two alkanes, which it binds too weakly or not at all. In rev-vdW-DF2, 7 differences between them of over 0.2 eV (0.61 on average) were 25% off, and 100% had the right sign. So rev-vdW-DF2 missed our pass mark (0.2 eV and 25%, with differences under 50% off and 85% right in sign). Trends between faces are barely tested. No measured case had a halogen, a precursor or a large ligand, or was on Mo or a compound. In all 26 whole reactions that were checked against tabulated enthalpies (of metal halides, carbonyls and RuO₄), all four methods put the way from the gaseous precursor to the film too far uphill, by a mean 1.6 to 1.9 eV a molecule (47% to 57% of the mean size). Their spread doesn't show this error, and how it's shared among the steps is unknown."], "members": [{"member": "Rh(100)", "rev-vdW-DF2": 8.81, "r²SCAN+rVV10": 9.72, "optB88-vdW": 8.89, "RPBE": 13.37}, {"member": "Rh(111)", "note": "It has a ring that lies on the slab, and holds its Rh by only one carbon, so it's well on the way to splitting.", "rev-vdW-DF2": 9.87, "r²SCAN+rVV10": 10.89, "optB88-vdW": 9.95, "RPBE": 14.57}, {"member": "Rh(211)", "note": "It is 0.49 eV higher in rev-vdW-DF2 in the lowest pose found with no bond past the usual limit. It has a ring that lies on the slab, and holds its Rh by only one carbon, so it's well on the way to splitting.", "rev-vdW-DF2": 8.39, "r²SCAN+rVV10": 9.35, "optB88-vdW": 8.5, "RPBE": 12.85}], "agreement": {"margin": 0.05, "all methods but RPBE": {"on_each_member's_sign": {"agree": 3, "disagree": 0}, "on_each_pair's_order": {"agree": 3, "disagree": 0}}, "all methods": {"on_each_member's_sign": {"agree": 3, "disagree": 0}, "on_each_pair's_order": {"agree": 3, "disagree": 0}}, "r²SCAN+rVV10 against rev-vdW-DF2": {"on_each_member's_sign": {"agree": 3, "disagree": 0}, "on_each_pair's_order": {"agree": 3, "disagree": 0}, "mean_difference": 0.963, "mean_absolute_difference_as_percent_of_the_mean_size": 10.7, "mean_absolute_difference_in_changes_between_members_as_percent_of_their_mean_size": 7.4}, "optB88-vdW against rev-vdW-DF2": {"on_each_member's_sign": {"agree": 3, "disagree": 0}, "on_each_pair's_order": {"agree": 3, "disagree": 0}, "mean_difference": 0.09, "mean_absolute_difference_as_percent_of_the_mean_size": 1.0, "mean_absolute_difference_in_changes_between_members_as_percent_of_their_mean_size": 2.0}, "RPBE against rev-vdW-DF2": {"on_each_member's_sign": {"agree": 3, "disagree": 0}, "on_each_pair's_order": {"agree": 3, "disagree": 0}, "mean_difference": 4.57, "mean_absolute_difference_as_percent_of_the_mean_size": 50.7, "mean_absolute_difference_in_changes_between_members_as_percent_of_their_mean_size": 16.2}}}]}